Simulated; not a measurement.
{"formula": "CsPb2Br5", "space_group": "I4/mcm", "property": "the gap and the moments in HISS, a hybrid with two range separations", "method": {"name": "a middle-range hybrid, starting from the crystal as relaxed in r²SCAN+rVV10", "program": "dft", "run_in": "HISS", "in_general": "HISS has exact exchange only at middle range (Lucero et al., 2012). Spin–orbit coupling and zero-point motion are left out. Allowing for those, in our tests it usually beat HSE06 in main-group semiconductors above 1.5 eV (tetrahedral ones mostly within 0.3), copper and silver halides, and wide-gap ionic crystals, though there it stays too narrow. Narrower gaps were too wide, and transition-metal oxides' by up to 3 eV. The DFT code gives the levels and the moments, and our own scripts find the band edges among them.", "caveats": ["Spin–orbit coupling, which is left out, may narrow this gap. In our tests on 186 insulators with lead, pooled over methods from PBE and r²SCAN to hybrids and G₀W₀, it took 0.3 eV off the gap in the median, and up to 1.4.", "The authors of HISS fitted its three parameters partly to the band gaps of a small set of solids, and this crystal may have been among them."]}, "notes": ["The DFT code calculated the crystal as relaxed in r²SCAN+rVV10, with no atom moved, in HISS, which has exact exchange only at middle range, on PBE: at most 36%, where two electrons are 0.8 Å apart, and none where they meet or are far apart."], "values": {"band_gap_by_HISS_in_eV": 4.19, "excess_of_the_least_direct_gap_over_the_band_gap_by_HISS_in_eV": 0.25}, "structure": {"cell": {"a": 8.452, "c": 14.983}, "sites": [["Cs", "4a", 0, 0, 0.25], ["Pb", "8h", 0.1653, 0.6653, 0], ["Br", "4c", 0, 0, 0], ["Br", "16l", 0.1527, 0.6527, 0.3691]], "relaxed_in": "r²SCAN+rVV10", "starting_structure": "a calculated one from the Materials Project"}, "notes_on_the_results": {"notes": ["Band gap (HISS): 4.19 eV, indirect, from a point near k = (0.53, 0, 0.02) to the zone-boundary point k = (0, 0, 1). The least direct gap is 4.44 eV, at a point near k = (0.07, 0.07, 1). Spin–orbit coupling, which is left out, may narrow this gap. In our tests on 186 insulators with lead, pooled over methods from PBE and r²SCAN to hybrids and G₀W₀, it took 0.3 eV off the gap in the median, and up to 1.4. r²SCAN+rVV10's own gap is 3.40 eV, and its least direct gap is 3.63 eV. Here k is in the reciprocal axes of the conventional cell."]}, "run_times": {"this_calculation": ["HISS single point with band energies (16 atoms, 16 k-points, bands at 5 k-points): 3.4 min on 16 vCPUs (Intel Xeon)."]}}